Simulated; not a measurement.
{"formula": "SrTiO3", "space_group": "Pm-3m", "property": "electronic permittivity and Born charges", "method": {"name": "HSE06 perturbation theory, with the ions held, on the structure from r²SCAN", "program": "dft", "known_error": "In our tests of HSE06 on 19 crystals without moments, the electronic permittivity was typically 2% from the measured one, and at worst 35% too low."}, "notes": ["The indices and the reflectance, at normal incidence, hold well below the gap and above the vibrations, and the polarisability is by Clausius and Mossotti's relation.", "Tensors have x along a and y in the plane of a and b, and a Born tensor is that of the atom at its site's listed position, with a row for each direction of the field.", "The remaining notes are on the crystal's structure and ground state.", "The gap in r²SCAN is typically 20 to 30% too narrow, by our tests."], "caution": "Some of these results are doubtful; see the notes after them.", "structure": {"cell": {"a": 3.907}, "sites": [["Sr", "1a", 0, 0, 0], ["Ti", "1b", 0.5, 0.5, 0.5], ["O", "3c", 0, 0.5, 0.5]], "relaxed_in": "r²SCAN", "starting_structure": "a measured one from the Crystallography Open Database"}, "values": {"electronic_permittivity": 5.08, "refractive_index": 2.25, "principal_refractive_indices": [2.253, 2.253, 2.253], "birefringence": 0.0, "reflectance_below_the_gap": 0.148, "electronic_polarisability_Å3_per_formula_unit": 8.2, "electronic_permittivity_tensor": [[5.08, 0, 0], [0, 5.08, 0], [0, 0, 5.08]], "born_charges_e": [{"site": "Sr", "mean": 2.53}, {"site": "Ti", "mean": 6.88}, {"site": "O", "mean": -3.14, "tensor": [[-5.52, 0, 0], [0, -1.95, 0], [0, 0, -1.95]]}]}, "measured": ["The measured electronic permittivity is 5.1, for light of 0.9 eV, at 300 K, by ellipsometry, on a single crystal (Rössle et al., arXiv:1309.1245, 2013).", "The measured refractive index is 2.264, for light of 2,000 nm, by minimum deviation in a prism, on a single crystal (Bond, Journal of Applied Physics, 1965).", "An index that is measured with visible or near-infrared light lies above its long-wavelength limit, and the more so the nearer the light is to the gap.", "Measured: electronic permittivity 5.1 (cubic perovskite, single crystal, ellipsometry).", "Measured: electronic permittivity 5.2 (perovskite).", "Measured: refractive index 2.38 (cubic perovskite, at 633 nm, 298 K).", "Measured: refractive index 2.402 (at 600 nm, minimum deviation in a prism).", "Measured: refractive index 2.49 (average index, visible).", "Measured on SrTiO3 (phase not stated): size of the birefringence 0.0024 (single crystal, fully 18O-substituted, approximate low-temperature maximum, under 1.40 kV/cm along [110], rotating analyzer).", "Measured on SrTiO3 (phase not stated): size of the birefringence 0.001 (single crystal, 99% 18O-substituted, ferroelectric, approximate low-temperature maximum, zero field, rotating analyzer)."], "ground_state": {"method": "r²SCAN", "program": "dft", "energy_above_hull_meV_per_atom": 0, "magnetic_order": "none"}, "notes_on_the_results": {"notes": ["The structure's stability wasn't tested in HSE06. In r²SCAN a vibration at Γ is imaginary, at 87i cm⁻¹."]}, "run_times": {"this_property": ["HSE06 single point (5 atoms, 5×5×5 k-mesh): 7 s on 16 vCPUs (Intel Xeon).", "HSE06 DFPT permittivity and Born charges with their ground state (5 atoms, 5×5×5 k-mesh, 6×6×6 k-mesh for the field's response in a reduced basis, 3×3×3 k-mesh for the exact exchange in that response): 68 s on 16 vCPUs (AMD EPYC).", "Together these used 20 vCPU-minutes."]}}